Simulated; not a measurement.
{"material": "amorphous SiO₂/largely crystalline HfO₂ with an oxide layer of 75% Ba and 25% Nb", "family": "dipole layers between amorphous silica and largely crystalline hafnia", "design": {"dopant": "Nb", "codopant": "Ba", "share": 75}, "added_cations_1e14_per_cm2": {"Ba": 5.44, "Nb": 1.81}, "method": "Learned potentials made this structure. NEP89 quenched the two films, and PET-MAD relaxed them, and then, with every mass set to 25 u, melted the middle of the stack at 5000 K, held it at 3200 K for 4.5 ps, cooled it to 1400 K in 9 ps and then to 100 K, and relaxed it. r²SCAN at 500 eV (PAW, Γ point, dipole correction) then relaxed it for up to 12 steps, towards 0.12 eV/Å. Atoms tagged 0 stayed where the potentials put them, and those tagged 2 moved as one body. The undoped stacks' and crystalline oxides' values were calculated beforehand in the DFT code, with the same PAW files. A threshold shift is the vacuum step of a blank, which is the same stack with a layer of HfO₂, less this stack's.", "check_against_measurements": "This method missed its check: for six elements, differences between mean shifts were 0.32 V off, where 0.25 was allowed and predicting no change gives 0.44. That supports a large change's direction, and not its size. The other quantities are unchecked. No measured shift was compared for Ba. No measured shift was compared for Nb.", "limits": "There is no silicon channel, gate metal or fixed charge, and the layer was put at the interface by hand. The potentials have no explicit long-range electrostatics. PET-MAD's energies favour large dipoles more than r²SCAN's do, so it probably exaggerates differences between layers. The slab's free faces can set its gap. The melt's height is fixed by an assumed volume for each oxide, which the added thickness mostly repeats.", "note": "This is one small glass. Its step scatters from glass to glass by 0.6 to 1.2 V, depending on the layer, so only the mean of many is a prediction. A state's shares are as the DFT code divides it among the atoms, and another division would give other shares.", "zero_of_the_shifts": "The blank only adds HfO₂ to HfO₂, which should shift nothing, yet its vacuum step lies 0.26 ± 0.05 V from that of the stack with no layer, for an unknown cause. So the zero of these shifts is unsure by about that much, and those from the blank were mostly more negative than the measured ones.", "threshold_shift_of_all_cells_V": {"mean": -1.18, "standard_error": 0.075, "cells": 127, "mean_from_the_stack_with_no_layer": -0.92}, "r2SCAN": {"vacuum_step_hafnia_less_silica_eV": 0.123, "slab_gap_eV": 3.392, "highest_filled_state_shares": {"O": 0.93, "Si": 0.0, "Hf": 0.05, "Ba": 0.01, "Nb": 0.0}, "lowest_empty_state_shares": {"O": 0.33, "Si": 0.02, "Hf": 0.0, "Ba": 0.01, "Nb": 0.64}, "threshold_shift_V": -1.818, "largest_force_left_eV_per_angstrom": 0.099, "dopants": {"Ba": {"effective_coordination_number": 5.43, "oxygen_bond_angstrom": 2.689, "share_of_its_oxygens_on_Si": 0.5, "share_of_its_oxygens_on_Hf": 0.46}, "Nb": {"effective_coordination_number": 3.86, "oxygen_bond_angstrom": 1.868, "share_of_its_oxygens_on_Si": 0.33, "share_of_its_oxygens_on_Hf": 0.33}}, "Si_O_Si_bridges": 42, "oxygens_on_one_Si": 12, "O_O_bonds": 0}, "structure_from_the_learned_potentials": {"cell_angstrom": [10.5, 10.5, 30.0], "elements": "O O O O O Si Si O O O O O O O Si O O Si O O O Si Si Si Si O O Si O O O Si O Si O O O O O O O Si O O O Si O Si O O Si Si O O Si O Si O O Si Si O O O Si O Si O O Si O Si O O O O Hf Hf O Hf Hf O O O O O O O O Hf O O Hf Hf O Hf O Hf Hf O O O Hf O Hf Hf O Hf O Hf O O O O Hf O Hf Hf O Hf O Hf O Hf O O O O O O O O O O O O O O O Hf Hf Hf O O O O O Ba Ba Ba O O O O O Ba O O O Nb Ba Nb Ba", "tags": "0001000011000001111000010111010011111001001001101011111011010011100111102112122122111112222121222111112112221121221212221112111222121122212121121111111111111111111", "positions_angstrom": [[8.595, 2.858, 5.342], [7.49, 2.323, 7.652], [4.572, 2.184, 7.936], [5.172, 6.392, 11.862], [8.938, 7.068, 8.593], [7.246, 3.088, 6.243], [4.482, 1.883, 6.347], [7.182, 4.684, 6.526], [8.63, 3.59, 12.588], [5.758, 1.954, 10.334], [0.291, 10.341, 8.006], [3.583, 8.041, 5.89], [9.866, 8.601, 6.3], [5.073, 6.066, 6.454], [10.054, 2.414, 5.944], [0.088, 4.972, 11.755], [1.088, 5.958, 9.717], [4.372, 1.731, 9.49], [4.231, 0.586, 15.411], [5.875, 2.416, 5.663], [7.478, 7.368, 6.492], [3.532, 6.531, 6.494], [8.811, 2.454, 8.574], [6.288, 7.664, 12.112], [6.568, 6.095, 7.029], [9.079, 3.534, 9.803], [4.444, 0.004, 9.864], [0.15, 10.474, 16.247], [2.935, 6.519, 8.015], [3.577, 5.149, 10.016], [10.207, 0.818, 5.606], [3.209, 9.513, 6.478], [0.192, 2.265, 13.569], [0.616, 9.249, 11.284], [2.62, 1.228, 13.272], [3.919, 7.852, 10.135], [8.941, 1.112, 9.454], [2.65, 5.409, 5.68], [6.499, 6.269, 8.65], [3.05, 2.269, 10.137], [4.184, 0.282, 6.102], [2.167, 3.931, 6.221], [0.419, 7.71, 11.803], [8.343, 9.506, 8.119], [10.048, 2.59, 7.554], [7.723, 6.697, 9.674], [9.354, 9.592, 15.967], [9.527, 10.202, 9.016], [8.206, 5.616, 10.793], [0.786, 3.398, 5.518], [3.851, 6.485, 10.961], [4.042, 1.503, 14.14], [9.878, 9.333, 10.286], [2.011, 9.483, 10.508], [0.953, 6.285, 11.311], [2.064, 4.099, 7.856], [3.359, 9.286, 9.653], [0.489, 10.387, 12.392], [1.741, 9.798, 5.882], [9.108, 4.344, 11.218], [8.673, 8.107, 7.324], [3.147, 9.31, 8.08], [2.496, 6.295, 11.92], [6.983, 7.353, 13.496], [1.045, 0.86, 13.553], [3.262, 2.797, 5.817], [2.335, 5.307, 8.926], [7.125, 7.82, 10.679], [9.216, 4.031, 15.252], [9.202, 2.912, 14.047], [1.078, 0.031, 14.889], [0.245, 10.005, 6.416], [3.945, 2.691, 24.591], [0.033, 0.877, 19.199], [7.43, 4.81, 19.494], [1.503, 2.691, 24.652], [8.994, 0.986, 20.471], [2.652, 4.44, 24.226], [9.152, 7.94, 22.638], [1.11, 9.635, 19.245], [0.064, 6.189, 23.128], [9.193, 9.695, 24.588], [5.033, 6.183, 20.96], [5.074, 9.656, 20.942], [6.632, 6.183, 16.894], [2.59, 9.705, 20.669], [1.231, 9.78, 17.226], [9.192, 2.694, 24.59], [6.751, 2.692, 24.645], [2.651, 0.94, 24.225], [6.432, 0.942, 22.827], [7.457, 7.572, 19.308], [7.898, 4.442, 24.219], [3.711, 4.403, 20.55], [1.503, 9.688, 24.65], [0.066, 2.692, 23.122], [9.155, 0.948, 22.634], [1.172, 2.551, 19.357], [3.826, 0.933, 20.494], [7.85, 9.852, 20.392], [4.947, 7.973, 18.942], [10.329, 1.531, 16.614], [2.652, 7.939, 24.228], [10.322, 9.675, 21.045], [8.8, 2.747, 17.053], [5.314, 6.192, 23.118], [6.428, 4.442, 22.828], [7.899, 7.941, 24.22], [10.171, 8.247, 18.946], [6.51, 2.79, 19.312], [3.904, 0.942, 22.64], [10.412, 2.758, 20.99], [6.752, 6.193, 24.643], [3.945, 9.694, 24.597], [9.027, 8.052, 20.502], [3.903, 7.946, 22.641], [3.676, 7.906, 20.522], [7.901, 0.942, 24.217], [1.18, 0.941, 22.836], [0.067, 9.69, 23.121], [9.877, 6.169, 20.898], [9.088, 4.351, 20.466], [5.341, 1.001, 19.057], [5.314, 2.692, 23.119], [2.563, 6.084, 20.318], [3.696, 6.105, 17.202], [5.109, 2.695, 20.988], [1.178, 4.443, 22.84], [1.505, 6.19, 24.658], [3.948, 6.192, 24.594], [7.848, 2.672, 20.851], [6.753, 9.693, 24.646], [6.817, 3.181, 17.199], [2.393, 7.998, 18.786], [9.15, 4.448, 22.635], [3.901, 4.446, 22.638], [9.193, 6.191, 24.599], [8.056, 1.511, 18.628], [1.18, 7.936, 22.839], [6.308, 9.538, 19.086], [5.314, 9.693, 23.122], [6.03, 6.146, 18.708], [2.274, 4.129, 18.661], [6.43, 7.943, 22.829], [4.087, 3.095, 14.415], [4.975, 4.291, 18.959], [9.871, 3.677, 18.597], [2.712, 3.547, 12.148], [3.98, 2.751, 17.04], [3.755, 8.841, 16.611], [5.466, 9.089, 12.121], [5.234, 1.217, 13.053], [6.334, 9.487, 17.172], [2.577, 1.124, 18.831], [0.823, 6.154, 17.063], [7.139, 10.061, 14.825], [7.652, 0.315, 11.912], [2.572, 2.689, 20.83], [8.188, 1.866, 14.706], [2.177, 6.091, 18.202], [9.04, 7.253, 16.866], [5.976, 0.401, 11.538], [6.502, 4.897, 14.79]]}, "structure_after_r2SCAN": {"cell_angstrom": [10.5, 10.5, 30.0], "elements": "O O O O O Si Si O O O O O O O Si O O Si O O O Si Si Si Si O O Si O O O Si O Si O O O O O O O Si O O O Si O Si O O Si Si O O Si O Si O O Si Si O O O Si O Si O O Si O Si O O O O Hf Hf O Hf Hf O O O O O O O O Hf O O Hf Hf O Hf O Hf Hf O O O Hf O Hf Hf O Hf O Hf O O O O Hf O Hf Hf O Hf O Hf O Hf O O O O O O O O O O O O O O O Hf Hf Hf O O O O O Ba Ba Ba O O O O O Ba O O O Nb Ba Nb Ba", "tags": "0001000011000001111000010111010011111001001001101011111011010011100111102112122122111112222121222111112112221121221212221112111222121122212121121111111111111111111", "positions_angstrom": [[8.595, 2.858, 5.342], [7.49, 2.323, 7.652], [4.572, 2.184, 7.936], [5.169, 6.354, 11.846], [8.938, 7.068, 8.593], [7.246, 3.088, 6.243], [4.482, 1.883, 6.347], [7.182, 4.684, 6.526], [8.685, 3.506, 12.532], [5.907, 1.835, 10.228], [0.291, 10.341, 8.006], [3.583, 8.041, 5.89], [9.866, 8.601, 6.3], [5.073, 6.066, 6.454], [10.054, 2.414, 5.944], [0.087, 4.957, 11.73], [1.087, 5.977, 9.701], [4.448, 1.713, 9.506], [4.286, 0.378, 15.243], [5.875, 2.416, 5.663], [7.478, 7.368, 6.492], [3.532, 6.531, 6.494], [8.811, 2.454, 8.574], [6.293, 7.61, 12.114], [6.568, 6.095, 7.029], [9.091, 3.549, 9.765], [4.424, -0.018, 9.879], [0.189, 10.242, 16.138], [2.935, 6.519, 8.015], [3.558, 5.134, 10.017], [10.207, 0.818, 5.606], [3.209, 9.513, 6.478], [0.284, 2.189, 13.519], [0.588, 9.2, 11.253], [2.668, 1.069, 13.136], [3.92, 7.829, 10.127], [8.961, 1.115, 9.455], [2.65, 5.409, 5.68], [6.499, 6.269, 8.65], [3.197, 2.325, 10.221], [4.184, 0.282, 6.102], [2.167, 3.931, 6.221], [0.385, 7.677, 11.801], [8.343, 9.506, 8.119], [10.048, 2.59, 7.554], [7.727, 6.684, 9.676], [9.409, 9.354, 15.819], [9.527, 10.202, 9.016], [8.206, 5.596, 10.785], [0.786, 3.398, 5.518], [3.846, 6.463, 10.958], [4.082, 1.348, 14.013], [9.867, 9.275, 10.239], [1.986, 9.426, 10.485], [0.949, 6.272, 11.301], [2.064, 4.099, 7.856], [3.352, 9.264, 9.656], [0.443, 10.352, 12.328], [1.741, 9.798, 5.882], [9.112, 4.323, 11.198], [8.673, 8.107, 7.324], [3.147, 9.31, 8.08], [2.487, 6.295, 11.917], [7.017, 7.265, 13.468], [1.095, 0.755, 13.489], [3.262, 2.797, 5.817], [2.335, 5.307, 8.926], [7.119, 7.803, 10.67], [9.24, 3.835, 15.204], [9.248, 2.763, 13.97], [1.139, -0.115, 14.795], [0.245, 10.005, 6.416], [3.98, 2.395, 24.489], [0.098, 0.594, 19.098], [7.495, 4.508, 19.385], [1.539, 2.394, 24.55], [9.058, 0.7, 20.378], [2.688, 4.144, 24.124], [9.188, 7.643, 22.535], [1.141, 9.334, 19.134], [0.1, 5.893, 23.025], [9.229, 9.399, 24.486], [5.078, 5.884, 20.844], [5.118, 9.358, 20.832], [6.667, 5.918, 16.83], [2.633, 9.417, 20.543], [1.263, 9.53, 17.11], [9.228, 2.398, 24.488], [6.787, 2.396, 24.543], [2.687, 0.643, 24.123], [6.468, 0.646, 22.724], [7.497, 7.288, 19.228], [7.934, 4.145, 24.117], [3.751, 4.12, 20.45], [1.539, 9.392, 24.548], [0.102, 2.395, 23.019], [9.191, 0.652, 22.532], [1.236, 2.27, 19.268], [3.872, 0.643, 20.393], [7.911, 9.574, 20.268], [4.982, 7.67, 18.833], [10.339, 1.288, 16.519], [2.687, 7.642, 24.125], [10.373, 9.376, 20.93], [8.86, 2.519, 17.021], [5.35, 5.896, 23.015], [6.464, 4.146, 22.726], [7.935, 7.645, 24.117], [10.208, 7.946, 18.828], [6.553, 2.5, 19.238], [3.94, 0.646, 22.538], [10.455, 2.467, 20.889], [6.788, 5.896, 24.541], [3.981, 9.398, 24.495], [9.08, 7.761, 20.4], [3.939, 7.65, 22.538], [3.707, 7.611, 20.412], [7.937, 0.646, 24.115], [1.216, 0.645, 22.734], [0.103, 9.393, 23.019], [9.916, 5.88, 20.798], [9.134, 4.06, 20.391], [5.403, 0.713, 18.975], [5.35, 2.395, 23.016], [2.612, 5.803, 20.195], [3.692, 5.822, 17.028], [5.15, 2.416, 20.88], [1.214, 4.146, 22.738], [1.541, 5.893, 24.556], [3.983, 5.896, 24.492], [7.889, 2.376, 20.765], [6.788, 9.396, 24.543], [6.858, 2.893, 17.076], [2.435, 7.712, 18.657], [9.185, 4.152, 22.533], [3.937, 4.15, 22.535], [9.229, 5.895, 24.497], [8.129, 1.267, 18.537], [1.216, 7.64, 22.736], [6.347, 9.232, 19.014], [5.349, 9.396, 23.02], [6.093, 5.855, 18.656], [2.326, 3.847, 18.556], [6.466, 7.647, 22.726], [4.05, 2.935, 14.346], [5.025, 4.005, 18.854], [9.944, 3.42, 18.521], [2.57, 3.511, 12.25], [4.039, 2.444, 16.972], [3.809, 8.583, 16.505], [5.463, 9.027, 12.132], [5.34, 1.183, 12.973], [6.341, 9.235, 17.092], [2.655, 0.867, 18.718], [0.834, 5.879, 16.943], [7.154, 9.895, 14.785], [7.726, 0.138, 11.814], [2.612, 2.4, 20.743], [8.251, 1.656, 14.498], [2.207, 5.804, 18.064], [9.062, 7.012, 16.725], [6.054, 0.306, 11.482], [6.516, 4.6, 14.796]]}, "run_times": ["melt and quench of 2 cells with the learned potential PET-MAD, 64 runs (163 atoms): 2,901 to 10,385 s each on 4 vCPUs (AMD EPYC, Intel Xeon).", "r²SCAN relaxation, 127 runs (163 atoms): 127 to 1,508 s each on 16 vCPUs (AMD EPYC, Intel Xeon).", "HSE06 single point, 4 runs (163 atoms): 476 to 915 s each on 16 vCPUs (AMD EPYC, Intel Xeon)."]}